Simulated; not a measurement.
{"formula": "Cs4H2BrCl", "space_group": "P2/m", "property": "electric field gradients and quadrupole couplings", "method": {"name": "r²SCAN+rVV10", "program": "dft", "known_error": "In our tests on 74 crystals, 83 quadrupole couplings of various elements lay typically 10% from the measured ones, and within 25% four times in five, though small ones can be far off."}, "notes": ["The gradients are for atoms at rest. Vzz is the tensor's principal value of largest size. A coupling is the size of eQVzz/h, for the isotope's tabulated quadrupole moment Q (Stone, IAEA, INDC(NDS)-0833, 2021). A site's number counts its element's sites in the structure's order.", "Our tests had no ²H.", "The remaining notes are on the crystal's structure and ground state.", "The gap in r²SCAN+rVV10 is typically 20 to 30% too narrow, by our tests."], "structure": {"cell": {"a": 8.182, "b": 4.721, "c": 8.261, "beta": 109.27}, "sites": [["Cs", "2m", 0.2684, 0, 0.7837], ["Cs", "2n", 0.2477, 0.5, 0.222], ["H", "1a", 0, 0, 0], ["H", "1e", 0.5, 0.5, 0], ["Br", "1f", 0, 0.5, 0.5], ["Cl", "1g", 0.5, 0, 0.5]], "relaxed_in": "r²SCAN+rVV10", "starting_structure": "a calculated one from the Alexandria database"}, "values": {"sites": {"Cs1": {"Vzz_1e21_V_per_m2": -0.89, "asymmetry": 0.7, "isotope": "133Cs", "quadrupole_coupling_size_MHz": 0.074, "highest_NQR_line_MHz": 0.015}, "Cs2": {"Vzz_1e21_V_per_m2": -0.67, "asymmetry": 0.37, "isotope": "133Cs", "quadrupole_coupling_size_MHz": 0.056, "highest_NQR_line_MHz": 0.012}, "H1": {"Vzz_1e21_V_per_m2": -0.018, "asymmetry": 0.34, "isotope": "2H", "quadrupole_coupling_size_MHz": 0.0012, "highest_NQR_line_MHz": 0.001}, "H2": {"Vzz_1e21_V_per_m2": -0.018, "asymmetry": 0.39, "isotope": "2H", "quadrupole_coupling_size_MHz": 0.0012, "highest_NQR_line_MHz": 0.001}, "Br": {"Vzz_1e21_V_per_m2": 1.22, "asymmetry": 0.3, "isotope": "79Br", "quadrupole_coupling_size_MHz": 9.13, "highest_NQR_line_MHz": 4.63}, "Cl": {"Vzz_1e21_V_per_m2": 0.61, "asymmetry": 0.26, "Vzz_axis": "at 54° to its shortest bond (to Cs)", "isotope": "35Cl", "quadrupole_coupling_size_MHz": 1.2, "highest_NQR_line_MHz": 0.608}}}, "ground_state": {"method": "r²SCAN+rVV10", "program": "dft", "energy_above_hull_meV_per_atom": 37, "magnetic_order": "none"}, "notes_on_the_results": {"notes": ["By Löwdin's projections, Cl's p orbital along the axis of Vzz holds 1.82 electrons, and the two across it 1.83 each on average. These counts move charge from anions to cations, so they compare only between sites with like neighbours, and to about 0.03 electron. In our tests an imbalance of under 0.2 electron followed the gradient poorly."]}, "run_times": {"this_property": ["r²SCAN+rVV10 single point with electric field gradients (8 atoms, 120 k-points): 27 s on 4 vCPUs (Intel Xeon).", "r²SCAN+rVV10 single point (8 atoms, 120 k-points): 21 s on 4 vCPUs (Intel Xeon).", "Together these used 3.2 vCPU-minutes."]}}